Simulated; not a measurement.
{"series": "Atoms on a site of Se, in monolayer WSe₂", "what_changes": "what is put in", "about": "These values are gathered from the members' own records, and the series may have further members that aren't given here. A pair of members is compared in the methods that have both. The methods disagree on it if two put it in opposite orders, each by more than any stated margin, and it's otherwise too close to tell if one is within that margin. Signs are counted likewise. A percentage is null where the mean size is within the margin. Agreement between methods doesn't show that they're right.", "quantities": [{"quantity": "the neutral defect's formation energy, with every element from its own phase, in eV", "methods_and_checks": ["Plane-wave DFT, of single defects or pairs in free-standing monolayers, in cells of 72 to 252 sites at Γ, with no spin–orbit coupling. Each charge's lowest shape and spin was searched for, and charged cells are corrected to a lone defect. HSE06, r²SCAN+rVV10 and rev-vdW-DF2 are relaxed on their own lattices. The screened hybrid, whose exact exchange follows the sheet's screening, is a single point on HSE06's structure. X_Y is X on a site of Y, v a vacancy, ad an adatom and i an interstitial. The levels missed their lab check, by about 15% of the gap against 12 that were measured on substrates, and ordered those no better than chance. HSE06's type of doping was right in 24 of 26 cases. No formation energy was checked against a measurement."], "members": [{"member": "v_Se", "HSE06": 2.91, "r²SCAN+rVV10": 2.9, "rev-vdW-DF2": 2.68}, {"member": "H_Se", "HSE06": 2.64, "r²SCAN+rVV10": 2.62, "rev-vdW-DF2": 2.54}, {"member": "Li_Se", "HSE06": 2.22, "r²SCAN+rVV10": 2.17, "rev-vdW-DF2": 2.08}, {"member": "Be_Se", "HSE06": 4.04, "r²SCAN+rVV10": 4.04, "rev-vdW-DF2": 3.87}, {"member": "B_Se", "HSE06": 3.54, "r²SCAN+rVV10": 3.43, "rev-vdW-DF2": 3.27}, {"member": "C_Se", "HSE06": 3.31, "r²SCAN+rVV10": 3.11, "rev-vdW-DF2": 2.91}, {"member": "N_Se", "HSE06": 1.6, "r²SCAN+rVV10": 1.15, "rev-vdW-DF2": 1.03}, {"member": "O_Se", "HSE06": -1.36, "r²SCAN+rVV10": -1.76, "rev-vdW-DF2": -1.84}, {"member": "F_Se", "HSE06": -0.15, "r²SCAN+rVV10": -0.54, "rev-vdW-DF2": -0.41}, {"member": "Na_Se", "HSE06": 2.14, "r²SCAN+rVV10": 1.99, "rev-vdW-DF2": 1.97}, {"member": "Mg_Se", "HSE06": 3.2, "r²SCAN+rVV10": 3.22, "rev-vdW-DF2": 3.08}, {"member": "Al_Se", "HSE06": 3.78, "r²SCAN+rVV10": 3.81, "rev-vdW-DF2": 3.61}, {"member": "Si_Se", "HSE06": 3.17, "r²SCAN+rVV10": 3.16, "rev-vdW-DF2": 2.91}, {"member": "P_Se", "HSE06": 1.58, "r²SCAN+rVV10": 1.5, "rev-vdW-DF2": 1.4}, {"member": "S_Se", "HSE06": -0.39, "r²SCAN+rVV10": -0.46, "rev-vdW-DF2": -0.5}, {"member": "Cl_Se", "HSE06": 1.49, "r²SCAN+rVV10": 1.1, "rev-vdW-DF2": 1.1}, {"member": "K_Se", "HSE06": 1.66, "r²SCAN+rVV10": 1.38, "rev-vdW-DF2": 1.43}, {"member": "Ca_Se", "HSE06": 1.82, "r²SCAN+rVV10": 1.61, "rev-vdW-DF2": 1.66}, {"member": "Sc_Se", "HSE06": 2.23, "r²SCAN+rVV10": 2.17, "rev-vdW-DF2": 2.12}, {"member": "Ti_Se", "HSE06": 2.72, "r²SCAN+rVV10": 2.85, "rev-vdW-DF2": 2.76}, {"member": "V_Se", "note": "Its reservoir is a metal that HSE06 suits poorly.", "HSE06": 3.28, "r²SCAN+rVV10": 3.91, "rev-vdW-DF2": 4.06}, {"member": "Cr_Se", "note": "Its reservoir is a metal that HSE06 suits poorly.", "HSE06": 3.51, "r²SCAN+rVV10": 3.94, "rev-vdW-DF2": 4.27}, {"member": "Mn_Se", "note": "Its reservoir is a metal that HSE06 suits poorly.", "HSE06": 2.69, "r²SCAN+rVV10": 2.93, "rev-vdW-DF2": 3.41}, {"member": "Fe_Se", "note": "Its reservoir is a metal that HSE06 suits poorly.", "HSE06": 3.51, "r²SCAN+rVV10": 4.06, "rev-vdW-DF2": 4.1}, {"member": "Co_Se", "note": "Its reservoir is a metal that HSE06 suits poorly.", "HSE06": 3.41, "r²SCAN+rVV10": 3.97, "rev-vdW-DF2": 3.8}, {"member": "Ni_Se", "note": "Its reservoir is a metal that HSE06 suits poorly.", "HSE06": 3.21, "r²SCAN+rVV10": 3.41, "rev-vdW-DF2": 3.02}, {"member": "Cu_Se", "HSE06": 3.51, "r²SCAN+rVV10": 3.78, "rev-vdW-DF2": 3.44}, {"member": "Zn_Se", "HSE06": 3.59, "r²SCAN+rVV10": 3.7, "rev-vdW-DF2": 3.46}, {"member": "Ga_Se", "note": "At the charge 0, r²SCAN+rVV10 has another shape or spin than HSE06, and rev-vdW-DF2 starts from that.", "HSE06": 3.54, "r²SCAN+rVV10": 3.59, "rev-vdW-DF2": 3.46}, {"member": "Ge_Se", "HSE06": 3.35, "r²SCAN+rVV10": 3.3, "rev-vdW-DF2": 3.04}, {"member": "As_Se", "note": "The defect overlaps its images, so this value depends on the cell's size. In r²SCAN+rVV10 it moves by +0.13 eV from Γ to the zone's boundary. In r²SCAN+rVV10 and rev-vdW-DF2 a carrier spreads over the cell, unlike in HSE06.", "HSE06": 1.84, "r²SCAN+rVV10": 1.74, "rev-vdW-DF2": 1.62}, {"member": "Br_Se", "HSE06": 1.94, "r²SCAN+rVV10": 1.84, "rev-vdW-DF2": 1.8}, {"member": "Zr_Se", "HSE06": 2.52, "r²SCAN+rVV10": 2.52, "rev-vdW-DF2": 2.48}, {"member": "Nb_Se", "HSE06": 4.21, "r²SCAN+rVV10": 4.31, "rev-vdW-DF2": 4.29}, {"member": "Mo_Se", "HSE06": 5.07, "r²SCAN+rVV10": 5.23, "rev-vdW-DF2": 5.2}, {"member": "Ru_Se", "note": "Its reservoir is a metal that HSE06 suits poorly.", "HSE06": 4.11, "r²SCAN+rVV10": 4.59, "rev-vdW-DF2": 4.7}, {"member": "Rh_Se", "note": "Its reservoir is a metal that HSE06 suits poorly.", "HSE06": 3.28, "r²SCAN+rVV10": 3.79, "rev-vdW-DF2": 3.65}, {"member": "Pd_Se", "note": "Its reservoir is a metal that HSE06 suits poorly.", "HSE06": 2.27, "r²SCAN+rVV10": 2.66, "rev-vdW-DF2": 2.42}, {"member": "Ag_Se", "HSE06": 3.45, "r²SCAN+rVV10": 3.61, "rev-vdW-DF2": 3.34}, {"member": "Cd_Se", "HSE06": 3.87, "r²SCAN+rVV10": 3.82, "rev-vdW-DF2": 3.62}, {"member": "In_Se", "HSE06": 3.29, "r²SCAN+rVV10": 3.24, "rev-vdW-DF2": 2.97}, {"member": "Sn_Se", "HSE06": 3.22, "r²SCAN+rVV10": 3.15, "rev-vdW-DF2": 2.87}, {"member": "Sb_Se", "HSE06": 2.42, "r²SCAN+rVV10": 2.37, "rev-vdW-DF2": 2.19}, {"member": "Te_Se", "HSE06": 0.85, "r²SCAN+rVV10": 0.88, "rev-vdW-DF2": 0.83}, {"member": "I_Se", "HSE06": 2.54, "r²SCAN+rVV10": 2.49, "rev-vdW-DF2": 2.36}, {"member": "La_Se", "HSE06": 1.26, "r²SCAN+rVV10": 1.15, "rev-vdW-DF2": 1.27}, {"member": "Hf_Se", "HSE06": 3.03, "r²SCAN+rVV10": 3.06, "rev-vdW-DF2": 2.89}, {"member": "Ta_Se", "HSE06": 5.02, "r²SCAN+rVV10": 5.06, "rev-vdW-DF2": 4.83}, {"member": "W_Se", "HSE06": 6.44, "r²SCAN+rVV10": 6.47, "rev-vdW-DF2": 6.18}, {"member": "Re_Se", "note": "Its reservoir is a metal that HSE06 suits poorly.", "HSE06": 5.74, "r²SCAN+rVV10": 5.94, "rev-vdW-DF2": 5.92}, {"member": "Os_Se", "note": "Its reservoir is a metal that HSE06 suits poorly.", "HSE06": 5.67, "r²SCAN+rVV10": 5.75, "rev-vdW-DF2": 5.39}, {"member": "Ir_Se", "note": "Its reservoir is a metal that HSE06 suits poorly.", "HSE06": 4.39, "r²SCAN+rVV10": 4.58, "rev-vdW-DF2": 4.29}, {"member": "Pt_Se", "note": "Its reservoir is a metal that HSE06 suits poorly.", "HSE06": 2.63, "r²SCAN+rVV10": 2.92, "rev-vdW-DF2": 2.63}, {"member": "Au_Se", "HSE06": 3.44, "r²SCAN+rVV10": 3.52, "rev-vdW-DF2": 3.21}, {"member": "Tl_Se", "HSE06": 2.96, "r²SCAN+rVV10": 2.92, "rev-vdW-DF2": 2.74}, {"member": "Pb_Se", "HSE06": 3.06, "r²SCAN+rVV10": 2.98, "rev-vdW-DF2": 2.9}, {"member": "Bi_Se", "HSE06": 2.67, "r²SCAN+rVV10": 2.61, "rev-vdW-DF2": 2.44}], "agreement": {"margin": 0.1, "all methods": {"on_each_member's_sign": {"agree": 57, "disagree": 0}, "on_each_pair's_order": {"agree": 1411, "disagree": 49, "too_close_to_tell": 136}}, "r²SCAN+rVV10 against HSE06": {"on_each_member's_sign": {"agree": 57, "disagree": 0}, "on_each_pair's_order": {"agree": 1437, "disagree": 24, "too_close_to_tell": 135}, "mean_difference": 0.0404, "mean_absolute_difference_as_percent_of_the_mean_size": 5.7, "mean_absolute_difference_in_changes_between_members_as_percent_of_their_mean_size": 17.3}, "rev-vdW-DF2 against HSE06": {"on_each_member's_sign": {"agree": 57, "disagree": 0}, "on_each_pair's_order": {"agree": 1420, "disagree": 45, "too_close_to_tell": 131}, "mean_difference": -0.0733, "mean_absolute_difference_as_percent_of_the_mean_size": 8.1, "mean_absolute_difference_in_changes_between_members_as_percent_of_their_mean_size": 19.8}}}, {"quantity": "the (+1/0) level, in eV above the middle of each method's own gap", "methods_and_checks": ["Plane-wave DFT, of single defects or pairs in free-standing monolayers, in cells of 72 to 252 sites at Γ, with no spin–orbit coupling. Each charge's lowest shape and spin was searched for, and charged cells are corrected to a lone defect. HSE06, r²SCAN+rVV10 and rev-vdW-DF2 are relaxed on their own lattices. The screened hybrid, whose exact exchange follows the sheet's screening, is a single point on HSE06's structure. X_Y is X on a site of Y, v a vacancy, ad an adatom and i an interstitial. The levels missed their lab check, by about 15% of the gap against 12 that were measured on substrates, and ordered those no better than chance. HSE06's type of doping was right in 24 of 26 cases. No formation energy was checked against a measurement."], "members": [{"member": "v_Se", "note": "No such level was found in or near the gap."}, {"member": "H_Se", "note": "HSE06's gap is 2.08 eV.", "HSE06": -0.51, "screened hybrid": -0.48, "r²SCAN+rVV10": -0.47, "rev-vdW-DF2": -0.43}, {"member": "Li_Se", "note": "HSE06's gap is 2.08 eV.", "HSE06": -0.4, "screened hybrid": -0.39, "r²SCAN+rVV10": -0.37, "rev-vdW-DF2": -0.34}, {"member": "Be_Se", "note": "HSE06's gap is 2.08 eV.", "HSE06": -0.74, "screened hybrid": -0.71, "r²SCAN+rVV10": -0.71, "rev-vdW-DF2": -0.71}, {"member": "B_Se", "note": "HSE06's gap is 2.08 eV.", "HSE06": -1.15, "screened hybrid": -1.11, "r²SCAN+rVV10": -1.05, "rev-vdW-DF2": -1.0}, {"member": "C_Se", "note": "No such level was found in or near the gap."}, {"member": "N_Se", "note": "HSE06's gap is 2.08 eV.", "HSE06": -1.24, "screened hybrid": -1.19, "r²SCAN+rVV10": -1.1, "rev-vdW-DF2": -1.07}, {"member": "O_Se", "note": "No such level was found in or near the gap."}, {"member": "F_Se", "note": "HSE06's gap is 2.08 eV.", "HSE06": -0.14, "screened hybrid": -0.08, "r²SCAN+rVV10": -0.07, "rev-vdW-DF2": -0.07}, {"member": "Na_Se", "note": "HSE06's gap is 2.08 eV.", "HSE06": -0.29, "screened hybrid": -0.29, "r²SCAN+rVV10": -0.28, "rev-vdW-DF2": -0.25}, {"member": "Mg_Se", "note": "HSE06's gap is 2.08 eV.", "HSE06": -0.6, "screened hybrid": -0.57, "r²SCAN+rVV10": -0.55, "rev-vdW-DF2": -0.48}, {"member": "Al_Se", "note": "HSE06's gap is 2.08 eV.", "HSE06": -0.95, "screened hybrid": -1.06, "r²SCAN+rVV10": -1.05, "rev-vdW-DF2": -0.63}, {"member": "Si_Se", "note": "No such level was found in or near the gap."}, {"member": "P_Se", "note": "No such level was found in or near the gap."}, {"member": "S_Se", "note": "No such level was found in or near the gap."}, {"member": "Cl_Se", "note": "HSE06's gap is 2.08 eV.", "HSE06": 0.3, "screened hybrid": 0.31, "r²SCAN+rVV10": 0.31, "rev-vdW-DF2": 0.29}, {"member": "K_Se", "note": "HSE06's gap is 2.08 eV.", "HSE06": -0.23, "screened hybrid": -0.23, "r²SCAN+rVV10": -0.22, "rev-vdW-DF2": -0.19}, {"member": "Ca_Se", "note": "HSE06's gap is 2.08 eV.", "HSE06": -0.43, "screened hybrid": -0.43, "r²SCAN+rVV10": -0.41, "rev-vdW-DF2": -0.36}, {"member": "Sc_Se", "note": "HSE06's gap is 2.08 eV.", "HSE06": -0.67, "screened hybrid": -0.63, "r²SCAN+rVV10": -0.63, "rev-vdW-DF2": -0.7}, {"member": "Ti_Se", "note": "HSE06's gap is 2.08 eV.", "HSE06": -0.82, "screened hybrid": -0.81, "r²SCAN+rVV10": -0.8, "rev-vdW-DF2": -0.85}, {"member": "V_Se", "note": "HSE06's gap is 2.08 eV.", "HSE06": -0.69, "screened hybrid": -0.71, "r²SCAN+rVV10": -0.73, "rev-vdW-DF2": -0.82}, {"member": "Cr_Se", "note": "HSE06's gap is 2.08 eV.", "HSE06": -0.61, "screened hybrid": -0.64, "r²SCAN+rVV10": -0.67, "rev-vdW-DF2": -0.75}, {"member": "Mn_Se", "note": "HSE06's gap is 2.08 eV.", "HSE06": -0.93, "screened hybrid": -0.97, "r²SCAN+rVV10": -0.98, "rev-vdW-DF2": -1.0}, {"member": "Fe_Se", "note": "HSE06's gap is 2.08 eV.", "HSE06": -0.36, "screened hybrid": -0.33, "r²SCAN+rVV10": -0.31, "rev-vdW-DF2": -0.27}, {"member": "Co_Se", "note": "HSE06's gap is 2.08 eV.", "HSE06": -0.49, "screened hybrid": -0.52, "r²SCAN+rVV10": -0.61, "rev-vdW-DF2": -0.92}, {"member": "Ni_Se", "note": "HSE06's gap is 2.08 eV.", "HSE06": -0.79, "screened hybrid": -1.17}, {"member": "Cu_Se", "note": "HSE06's gap is 2.08 eV.", "HSE06": -0.44, "screened hybrid": -0.43, "r²SCAN+rVV10": -0.43, "rev-vdW-DF2": -0.41}, {"member": "Zn_Se", "note": "HSE06's gap is 2.08 eV.", "HSE06": -0.8, "screened hybrid": -0.79, "r²SCAN+rVV10": -0.77, "rev-vdW-DF2": -0.67}, {"member": "Ga_Se", "note": "HSE06's gap is 2.08 eV. At the charge 0, r²SCAN+rVV10 has another shape or spin than HSE06, and rev-vdW-DF2 starts from that.", "HSE06": -0.49, "screened hybrid": -0.51, "r²SCAN+rVV10": -0.54, "rev-vdW-DF2": -0.14}, {"member": "Ge_Se", "note": "HSE06's gap is 2.08 eV.", "HSE06": -1.16, "screened hybrid": -1.11, "r²SCAN+rVV10": -1.12, "rev-vdW-DF2": -0.93}, {"member": "As_Se", "note": "HSE06's gap is 2.08 eV. The defect overlaps its images, so this value depends on the cell's size.", "HSE06": -1.25}, {"member": "Br_Se", "note": "HSE06's gap is 2.08 eV.", "HSE06": 0.29, "screened hybrid": 0.28, "r²SCAN+rVV10": 0.29, "rev-vdW-DF2": 0.26}, {"member": "Zr_Se", "note": "HSE06's gap is 2.08 eV.", "HSE06": -0.91, "screened hybrid": -0.87, "r²SCAN+rVV10": -0.85, "rev-vdW-DF2": -0.86}, {"member": "Nb_Se", "note": "HSE06's gap is 2.08 eV.", "HSE06": -0.26, "screened hybrid": -0.24, "r²SCAN+rVV10": -0.21, "rev-vdW-DF2": -0.14}, {"member": "Mo_Se", "note": "HSE06's gap is 2.08 eV.", "HSE06": -0.75, "screened hybrid": -0.68, "r²SCAN+rVV10": -0.64, "rev-vdW-DF2": -0.58}, {"member": "Ru_Se", "note": "HSE06's gap is 2.08 eV.", "HSE06": -0.81, "screened hybrid": -0.77, "r²SCAN+rVV10": -0.72, "rev-vdW-DF2": -0.74}, {"member": "Rh_Se", "note": "HSE06's gap is 2.08 eV. At the charge +1, r²SCAN+rVV10 has another shape or spin than HSE06, and rev-vdW-DF2 starts from that.", "HSE06": -1.23, "screened hybrid": -1.15, "r²SCAN+rVV10": -1.01, "rev-vdW-DF2": -0.96}, {"member": "Pd_Se", "note": "No such level was found in or near the gap."}, {"member": "Ag_Se", "note": "HSE06's gap is 2.08 eV.", "HSE06": -0.32, "screened hybrid": -0.3, "r²SCAN+rVV10": -0.3, "rev-vdW-DF2": -0.29}, {"member": "Cd_Se", "note": "HSE06's gap is 2.08 eV.", "HSE06": -0.51, "screened hybrid": -0.5, "r²SCAN+rVV10": -0.5, "rev-vdW-DF2": -0.44}, {"member": "In_Se", "note": "HSE06's gap is 2.08 eV.", "HSE06": -0.41, "screened hybrid": -0.41, "r²SCAN+rVV10": -0.41, "rev-vdW-DF2": -0.36}, {"member": "Sn_Se", "note": "HSE06's gap is 2.08 eV.", "HSE06": -0.86, "screened hybrid": -0.85, "r²SCAN+rVV10": -0.83, "rev-vdW-DF2": -0.75}, {"member": "Sb_Se", "note": "HSE06's gap is 2.08 eV.", "HSE06": -1.21, "screened hybrid": -1.17, "r²SCAN+rVV10": -1.08, "rev-vdW-DF2": -1.05}, {"member": "Te_Se", "note": "No such level was found in or near the gap."}, {"member": "I_Se", "note": "HSE06's gap is 2.08 eV.", "HSE06": 0.25, "screened hybrid": 0.23, "r²SCAN+rVV10": 0.23, "rev-vdW-DF2": 0.19}, {"member": "La_Se", "note": "HSE06's gap is 2.08 eV.", "HSE06": -0.53, "screened hybrid": -0.48, "r²SCAN+rVV10": -0.48, "rev-vdW-DF2": -0.56}, {"member": "Hf_Se", "note": "HSE06's gap is 2.08 eV.", "HSE06": -0.88, "screened hybrid": -0.85, "r²SCAN+rVV10": -0.83, "rev-vdW-DF2": -0.84}, {"member": "Ta_Se", "note": "HSE06's gap is 2.08 eV.", "HSE06": 0.08, "screened hybrid": 0.07, "r²SCAN+rVV10": 0.07, "rev-vdW-DF2": 0.07}, {"member": "W_Se", "note": "HSE06's gap is 2.08 eV.", "HSE06": -0.37, "screened hybrid": -0.32, "r²SCAN+rVV10": -0.32, "rev-vdW-DF2": -0.32}, {"member": "Re_Se", "note": "HSE06's gap is 2.08 eV.", "HSE06": -1.05, "screened hybrid": -0.99, "r²SCAN+rVV10": -0.88, "rev-vdW-DF2": -0.71}, {"member": "Os_Se", "note": "HSE06's gap is 2.08 eV.", "HSE06": -0.62, "screened hybrid": -0.6, "r²SCAN+rVV10": -0.67, "rev-vdW-DF2": -0.91}, {"member": "Ir_Se", "note": "HSE06's gap is 2.08 eV.", "HSE06": -0.98, "screened hybrid": -0.89, "r²SCAN+rVV10": -0.84, "rev-vdW-DF2": -0.86}, {"member": "Pt_Se", "note": "No such level was found in or near the gap."}, {"member": "Au_Se", "note": "HSE06's gap is 2.08 eV.", "HSE06": -0.27, "screened hybrid": -0.25, "r²SCAN+rVV10": -0.24, "rev-vdW-DF2": -0.25}, {"member": "Tl_Se", "note": "HSE06's gap is 2.08 eV.", "HSE06": -0.35, "screened hybrid": -0.35, "r²SCAN+rVV10": -0.35, "rev-vdW-DF2": -0.32}, {"member": "Pb_Se", "note": "HSE06's gap is 2.08 eV.", "HSE06": -0.75, "screened hybrid": -0.73, "r²SCAN+rVV10": -0.71, "rev-vdW-DF2": -0.65}, {"member": "Bi_Se", "note": "HSE06's gap is 2.08 eV.", "HSE06": -1.13, "screened hybrid": -1.08, "r²SCAN+rVV10": -1.04, "rev-vdW-DF2": -1.02}], "agreement": {"margin": 0.1, "all methods": {"on_each_member's_sign": {"agree": 45, "disagree": 0, "too_close_to_tell": 2}, "on_each_pair's_order": {"agree": 777, "disagree": 49, "too_close_to_tell": 255}}, "screened hybrid against HSE06": {"on_each_member's_sign": {"agree": 45, "disagree": 0, "too_close_to_tell": 2}, "on_each_pair's_order": {"agree": 881, "disagree": 5, "too_close_to_tell": 195}, "mean_difference": 0.00979, "mean_absolute_difference_as_percent_of_the_mean_size": 6.0, "mean_absolute_difference_in_changes_between_members_as_percent_of_their_mean_size": 12.1}, "r²SCAN+rVV10 against HSE06": {"on_each_member's_sign": {"agree": 44, "disagree": 0, "too_close_to_tell": 2}, "on_each_pair's_order": {"agree": 831, "disagree": 0, "too_close_to_tell": 204}, "mean_difference": 0.0335, "mean_absolute_difference_as_percent_of_the_mean_size": 8.7, "mean_absolute_difference_in_changes_between_members_as_percent_of_their_mean_size": 16.0}, "rev-vdW-DF2 against HSE06": {"on_each_member's_sign": {"agree": 44, "disagree": 0, "too_close_to_tell": 2}, "on_each_pair's_order": {"agree": 769, "disagree": 36, "too_close_to_tell": 230}, "mean_difference": 0.0572, "mean_absolute_difference_as_percent_of_the_mean_size": 17.6, "mean_absolute_difference_in_changes_between_members_as_percent_of_their_mean_size": 32.8}}}, {"quantity": "the (0/-1) level, in eV above the middle of each method's own gap", "methods_and_checks": ["Plane-wave DFT, of single defects or pairs in free-standing monolayers, in cells of 72 to 252 sites at Γ, with no spin–orbit coupling. Each charge's lowest shape and spin was searched for, and charged cells are corrected to a lone defect. HSE06, r²SCAN+rVV10 and rev-vdW-DF2 are relaxed on their own lattices. The screened hybrid, whose exact exchange follows the sheet's screening, is a single point on HSE06's structure. X_Y is X on a site of Y, v a vacancy, ad an adatom and i an interstitial. The levels missed their lab check, by about 15% of the gap against 12 that were measured on substrates, and ordered those no better than chance. HSE06's type of doping was right in 24 of 26 cases. No formation energy was checked against a measurement."], "members": [{"member": "v_Se", "note": "HSE06's gap is 2.08 eV.", "HSE06": 0.67, "screened hybrid": 0.67, "r²SCAN+rVV10": 0.68, "rev-vdW-DF2": 0.7}, {"member": "H_Se", "note": "HSE06's gap is 2.08 eV. At the charge -1, r²SCAN+rVV10 has another shape or spin than HSE06, and rev-vdW-DF2 starts from that.", "HSE06": 0.54, "screened hybrid": 0.55, "r²SCAN+rVV10": 0.53, "rev-vdW-DF2": 0.43}, {"member": "Li_Se", "note": "HSE06's gap is 2.08 eV.", "HSE06": 0.62, "screened hybrid": 0.64, "r²SCAN+rVV10": 0.65, "rev-vdW-DF2": 0.69}, {"member": "Be_Se", "note": "HSE06's gap is 2.08 eV.", "HSE06": 0.05, "screened hybrid": 0.09, "r²SCAN+rVV10": 0.09, "rev-vdW-DF2": 0.05}, {"member": "B_Se", "note": "HSE06's gap is 2.08 eV.", "HSE06": -0.31, "screened hybrid": -0.26, "r²SCAN+rVV10": -0.23, "rev-vdW-DF2": -0.23}, {"member": "C_Se", "note": "HSE06's gap is 2.08 eV.", "HSE06": 0.23, "screened hybrid": 0.21, "r²SCAN+rVV10": 0.25, "rev-vdW-DF2": 0.28}, {"member": "N_Se", "note": "HSE06's gap is 2.08 eV.", "HSE06": -0.21, "screened hybrid": -0.18, "r²SCAN+rVV10": -0.15, "rev-vdW-DF2": -0.16}, {"member": "O_Se", "note": "No such level was found in or near the gap."}, {"member": "F_Se", "note": "HSE06's gap is 2.08 eV.", "HSE06": 0.94, "screened hybrid": 0.93, "r²SCAN+rVV10": 0.87, "rev-vdW-DF2": 0.62}, {"member": "Na_Se", "note": "HSE06's gap is 2.08 eV.", "HSE06": 0.73, "screened hybrid": 0.75, "r²SCAN+rVV10": 0.76, "rev-vdW-DF2": 0.8}, {"member": "Mg_Se", "note": "HSE06's gap is 2.08 eV.", "HSE06": 0.64, "screened hybrid": 0.66, "r²SCAN+rVV10": 0.63, "rev-vdW-DF2": 0.53}, {"member": "Al_Se", "note": "HSE06's gap is 2.08 eV.", "HSE06": 0.03, "screened hybrid": 0.14, "r²SCAN+rVV10": 0.1, "rev-vdW-DF2": -0.04}, {"member": "Si_Se", "note": "HSE06's gap is 2.08 eV.", "HSE06": 0.0, "screened hybrid": -0.04, "r²SCAN+rVV10": 0.0, "rev-vdW-DF2": 0.08}, {"member": "P_Se", "note": "HSE06's gap is 2.08 eV. In r²SCAN+rVV10 with spin–orbit coupling a carrier spreads over the cell, unlike in HSE06.", "HSE06": -0.47, "screened hybrid": -0.42, "r²SCAN+rVV10": -0.38, "rev-vdW-DF2": -0.41}, {"member": "S_Se", "note": "No such level was found in or near the gap."}, {"member": "Cl_Se", "note": "HSE06's gap is 2.08 eV.", "HSE06": 1.06, "screened hybrid": 0.99, "r²SCAN+rVV10": 0.91, "rev-vdW-DF2": 0.72}, {"member": "K_Se", "note": "HSE06's gap is 2.08 eV. At the charge -1, r²SCAN+rVV10 has another shape or spin than HSE06, and rev-vdW-DF2 starts from that.", "HSE06": 0.82, "screened hybrid": 0.84, "r²SCAN+rVV10": 0.83, "rev-vdW-DF2": 0.72}, {"member": "Ca_Se", "note": "HSE06's gap is 2.08 eV.", "HSE06": 0.81, "screened hybrid": 0.83, "r²SCAN+rVV10": 0.8, "rev-vdW-DF2": 0.67}, {"member": "Sc_Se", "note": "HSE06's gap is 2.08 eV.", "HSE06": 0.42, "screened hybrid": 0.46, "r²SCAN+rVV10": 0.45, "rev-vdW-DF2": 0.37}, {"member": "Ti_Se", "note": "HSE06's gap is 2.08 eV.", "HSE06": 0.97, "screened hybrid": 1.02, "r²SCAN+rVV10": 1.02, "rev-vdW-DF2": 0.99}, {"member": "V_Se", "note": "HSE06's gap is 2.08 eV.", "HSE06": 0.53, "screened hybrid": 0.61, "r²SCAN+rVV10": 0.64, "rev-vdW-DF2": 0.69}, {"member": "Cr_Se", "note": "HSE06's gap is 2.08 eV.", "HSE06": 0.35, "screened hybrid": 0.33, "r²SCAN+rVV10": 0.31, "rev-vdW-DF2": 0.23}, {"member": "Mn_Se", "note": "HSE06's gap is 2.08 eV.", "HSE06": 0.83, "screened hybrid": 0.87, "r²SCAN+rVV10": 0.86, "rev-vdW-DF2": 0.85}, {"member": "Fe_Se", "note": "HSE06's gap is 2.08 eV.", "HSE06": 0.62, "screened hybrid": 0.67, "r²SCAN+rVV10": 0.69, "rev-vdW-DF2": 0.72}, {"member": "Co_Se", "note": "HSE06's gap is 2.08 eV.", "HSE06": 0.69, "screened hybrid": 0.69, "r²SCAN+rVV10": 0.67, "rev-vdW-DF2": 0.69}, {"member": "Ni_Se", "note": "HSE06's gap is 2.08 eV.", "HSE06": 0.68, "screened hybrid": 0.76, "r²SCAN+rVV10": 0.75, "rev-vdW-DF2": 0.76}, {"member": "Cu_Se", "note": "HSE06's gap is 2.08 eV.", "HSE06": 0.53, "screened hybrid": 0.55, "r²SCAN+rVV10": 0.54, "rev-vdW-DF2": 0.58}, {"member": "Zn_Se", "note": "HSE06's gap is 2.08 eV.", "HSE06": 0.46, "screened hybrid": 0.45, "r²SCAN+rVV10": 0.43, "rev-vdW-DF2": 0.36}, {"member": "Ga_Se", "note": "HSE06's gap is 2.08 eV. At the charge 0, r²SCAN+rVV10 has another shape or spin than HSE06, and rev-vdW-DF2 starts from that.", "HSE06": 0.09, "screened hybrid": 0.1, "r²SCAN+rVV10": 0.07, "rev-vdW-DF2": -0.04}, {"member": "Ge_Se", "note": "HSE06's gap is 2.08 eV.", "HSE06": -0.12, "screened hybrid": -0.15, "r²SCAN+rVV10": -0.11, "rev-vdW-DF2": -0.04}, {"member": "As_Se", "note": "HSE06's gap is 2.08 eV. The defect overlaps its images, so this value depends on the cell's size. In r²SCAN+rVV10 it moves by -0.13 eV from Γ to the zone's boundary. In r²SCAN+rVV10, rev-vdW-DF2 and r²SCAN+rVV10 with spin–orbit coupling a carrier spreads over the cell, unlike in HSE06.", "HSE06": -0.52, "screened hybrid": -0.47, "r²SCAN+rVV10": -0.4, "rev-vdW-DF2": -0.36}, {"member": "Br_Se", "note": "HSE06's gap is 2.08 eV. At the charge -1, r²SCAN+rVV10 has another shape or spin than HSE06, and rev-vdW-DF2 starts from that.", "HSE06": 1.06, "screened hybrid": 1.0, "r²SCAN+rVV10": 0.91, "rev-vdW-DF2": 0.72}, {"member": "Zr_Se", "note": "HSE06's gap is 2.08 eV.", "HSE06": 1.3, "screened hybrid": 1.28}, {"member": "Nb_Se", "note": "HSE06's gap is 2.08 eV.", "HSE06": 1.02, "screened hybrid": 1.03, "r²SCAN+rVV10": 0.96, "rev-vdW-DF2": 0.84}, {"member": "Mo_Se", "note": "HSE06's gap is 2.08 eV.", "HSE06": 0.43, "screened hybrid": 0.43, "r²SCAN+rVV10": 0.45, "rev-vdW-DF2": 0.57}, {"member": "Ru_Se", "note": "HSE06's gap is 2.08 eV.", "HSE06": 0.81, "screened hybrid": 0.8, "r²SCAN+rVV10": 0.69, "rev-vdW-DF2": 0.43}, {"member": "Rh_Se", "note": "HSE06's gap is 2.08 eV.", "HSE06": 0.19, "screened hybrid": 0.13, "r²SCAN+rVV10": 0.07, "rev-vdW-DF2": -0.04}, {"member": "Pd_Se", "note": "HSE06's gap is 2.08 eV.", "HSE06": 0.95, "screened hybrid": 0.96, "r²SCAN+rVV10": 0.94, "rev-vdW-DF2": 0.9}, {"member": "Ag_Se", "note": "HSE06's gap is 2.08 eV.", "HSE06": 0.64, "screened hybrid": 0.67, "r²SCAN+rVV10": 0.67, "rev-vdW-DF2": 0.69}, {"member": "Cd_Se", "note": "HSE06's gap is 2.08 eV.", "HSE06": 0.45, "screened hybrid": 0.47, "r²SCAN+rVV10": 0.47, "rev-vdW-DF2": 0.54}, {"member": "In_Se", "note": "HSE06's gap is 2.08 eV.", "HSE06": 0.56, "screened hybrid": 0.57, "r²SCAN+rVV10": 0.56, "rev-vdW-DF2": 0.62}, {"member": "Sn_Se", "note": "HSE06's gap is 2.08 eV.", "HSE06": 0.23, "screened hybrid": 0.25, "r²SCAN+rVV10": 0.23, "rev-vdW-DF2": 0.2}, {"member": "Sb_Se", "note": "HSE06's gap is 2.08 eV.", "HSE06": -0.38, "screened hybrid": -0.33, "r²SCAN+rVV10": -0.31, "rev-vdW-DF2": -0.28}, {"member": "Te_Se", "note": "No such level was found in or near the gap."}, {"member": "I_Se", "note": "HSE06's gap is 2.08 eV.", "HSE06": 1.08, "screened hybrid": 1.05, "r²SCAN+rVV10": 1.02, "rev-vdW-DF2": 0.96}, {"member": "La_Se", "note": "HSE06's gap is 2.08 eV.", "HSE06": 0.5, "screened hybrid": 0.54, "r²SCAN+rVV10": 0.53, "rev-vdW-DF2": 0.44}, {"member": "Hf_Se", "note": "No such level was found in or near the gap."}, {"member": "Ta_Se", "note": "HSE06's gap is 2.08 eV.", "HSE06": 0.88, "screened hybrid": 0.94, "r²SCAN+rVV10": 0.85, "rev-vdW-DF2": 0.76}, {"member": "W_Se", "note": "HSE06's gap is 2.08 eV.", "HSE06": 0.51, "screened hybrid": 0.51, "r²SCAN+rVV10": 0.42, "rev-vdW-DF2": 0.35}, {"member": "Re_Se", "note": "HSE06's gap is 2.08 eV.", "HSE06": 0.83, "screened hybrid": 0.81, "r²SCAN+rVV10": 0.69, "rev-vdW-DF2": 0.5}, {"member": "Os_Se", "note": "HSE06's gap is 2.08 eV.", "HSE06": 0.49, "screened hybrid": 0.48, "r²SCAN+rVV10": 0.47, "rev-vdW-DF2": 0.49}, {"member": "Ir_Se", "note": "HSE06's gap is 2.08 eV.", "HSE06": 0.19, "screened hybrid": 0.19, "r²SCAN+rVV10": 0.18, "rev-vdW-DF2": 0.1}, {"member": "Pt_Se", "note": "HSE06's gap is 2.08 eV.", "HSE06": 0.98, "screened hybrid": 0.97, "r²SCAN+rVV10": 0.94, "rev-vdW-DF2": 0.91}, {"member": "Au_Se", "note": "HSE06's gap is 2.08 eV.", "HSE06": 0.67, "screened hybrid": 0.7, "r²SCAN+rVV10": 0.69, "rev-vdW-DF2": 0.7}, {"member": "Tl_Se", "note": "HSE06's gap is 2.08 eV.", "HSE06": 0.64, "screened hybrid": 0.66, "r²SCAN+rVV10": 0.66, "rev-vdW-DF2": 0.69}, {"member": "Pb_Se", "note": "HSE06's gap is 2.08 eV.", "HSE06": 0.36, "screened hybrid": 0.39, "r²SCAN+rVV10": 0.36, "rev-vdW-DF2": 0.3}, {"member": "Bi_Se", "note": "HSE06's gap is 2.08 eV.", "HSE06": -0.25, "screened hybrid": -0.2, "r²SCAN+rVV10": -0.19, "rev-vdW-DF2": -0.18}], "agreement": {"margin": 0.1, "all methods": {"on_each_member's_sign": {"agree": 46, "disagree": 0, "too_close_to_tell": 7}, "on_each_pair's_order": {"agree": 1023, "disagree": 36, "too_close_to_tell": 319}}, "screened hybrid against HSE06": {"on_each_member's_sign": {"agree": 49, "disagree": 0, "too_close_to_tell": 4}, "on_each_pair's_order": {"agree": 1160, "disagree": 0, "too_close_to_tell": 218}, "mean_difference": 0.0145, "mean_absolute_difference_as_percent_of_the_mean_size": 5.3, "mean_absolute_difference_in_changes_between_members_as_percent_of_their_mean_size": 8.2}, "r²SCAN+rVV10 against HSE06": {"on_each_member's_sign": {"agree": 47, "disagree": 0, "too_close_to_tell": 5}, "on_each_pair's_order": {"agree": 1082, "disagree": 0, "too_close_to_tell": 244}, "mean_difference": 0.0, "mean_absolute_difference_as_percent_of_the_mean_size": 8.3, "mean_absolute_difference_in_changes_between_members_as_percent_of_their_mean_size": 14.6}, "rev-vdW-DF2 against HSE06": {"on_each_member's_sign": {"agree": 45, "disagree": 0, "too_close_to_tell": 7}, "on_each_pair's_order": {"agree": 977, "disagree": 33, "too_close_to_tell": 316}, "mean_difference": -0.0396, "mean_absolute_difference_as_percent_of_the_mean_size": 19.1, "mean_absolute_difference_in_changes_between_members_as_percent_of_their_mean_size": 31.4}}}]}